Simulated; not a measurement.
{"formula": "Tl3La2BiSe6", "space_group": "C2/m", "property": "relaxed structure and formation energy", "method": {"name": "r²SCAN+rVV10", "program": "dft"}, "notes": ["A learned potential took the relaxation's first steps, and DFT finished it. No distortion of lower symmetry was looked for, except any that an order of spins or orbitals brings, so the crystal may be unstable against one.", "The values with spin–orbit coupling rest on a further run, with no atom moved. All the others leave it out. In our tests on four compounds of Pb, formation energies lay 0.12 eV per atom below measured enthalpies on average without the coupling, and 0.03 below with it.", "The hull is built from a list of measured and predicted phases of these elements, in the same method. Most of those were relaxed by a learned potential and then loosely by DFT, which in a few left the potential's cell as it was.", "Without spin–orbit coupling, which lowers free atoms of Tl, Pb, Bi and Po, the cohesive energy is too high.", "A label such as Tl1 counts that element's sites, in the structure's order.", "Our list of phases has no other structure of this formula, so none was compared.", "Without spin–orbit coupling, the gap in r²SCAN+rVV10 of a compound of Pb, Bi or Po can be far wider than the real one, as it is in PbTe and Bi₂Te₃.", "With spin–orbit coupling a gap in r²SCAN+rVV10 is usually too narrow, so it needn't be nearer the real one than the gap without."], "values": {"formation_energy_eV_per_atom": -1.26, "energy_above_hull_meV_per_atom": 5, "cohesive_energy_eV_per_atom": 4.12, "band_gap_eV": 1.17, "gap_is_direct": false, "least_direct_gap_eV": 1.84, "density_g_per_cm3": 7.03, "volume_Å3_per_atom": 30.96, "magnetic_order": "none", "formation_energy_with_spin_orbit_eV_per_atom": -1.199, "band_gap_with_spin_orbit_eV": 0.74, "least_direct_gap_with_spin_orbit_eV": 1.39, "dimensions_of_bonding": 3, "is_polar": false, "nearest_neighbours_Å": {"Bi–Se": 2.96, "La–Se": 3.01, "Tl–Se": 3.3}, "neighbours": {"Tl1": "6 Se (4 at 3.30 and 2 at 3.32 Å) [TlSe₆ octahedron, angles 81 to 99°]", "Tl2": "6 Se (4 at 3.30 and 2 at 3.32 Å) [TlSe₆ octahedron, angles 81 to 99°]", "La": "6 Se (4 at 3.01 and 2 at 3.02 Å) [LaSe₆ octahedron, angles 86 to 93°]", "Bi": "6 Se (4 at 2.96 and 2 at 2.97 Å) [BiSe₆ octahedron]", "Se1": "1 Bi at 2.97 Å, 2 La at 3.02 Å and 3 Tl (2 at 3.30 and 1 at 3.32 Å)", "Se2": "1 Bi at 2.96 Å, 2 La at 3.01 Å and 3 Tl (2 at 3.30 and 1 at 3.32 Å)"}, "lowest_mixture_of_other_formulas": [{"formula": "TlLaSe2", "space_group": "R-3m", "share_of_atoms": 0.667, "formation_energy_eV_per_atom": -1.645, "structure_is_by_analogy": true}, {"formula": "TlBiSe2", "space_group": "R-3m", "share_of_atoms": 0.333, "formation_energy_eV_per_atom": -0.505, "structure_is_from": "the Materials Project"}], "energy_above_that_mixture_meV_per_atom": 5}, "structure": {"cell": {"a": 7.516, "b": 13.02, "c": 7.997, "beta": 108.29}, "sites": [["Tl", "2a", 0, 0, 0], ["Tl", "4g", 0, 0.3312, 0], ["La", "4h", 0, 0.1664, 0.5], ["Bi", "2d", 0, 0.5, 0.5], ["Se", "4i", 0.2442, 0, 0.7183], ["Se", "8j", 0.2361, 0.3356, 0.715]], "relaxed_in": "r²SCAN+rVV10", "before_relaxation": {"source": "a calculated one from the Alexandria database", "space_group": "C2/m", "cell": {"a": 7.596, "b": 13.157, "c": 8.099, "beta": 108.24}, "sites": [["Tl", "2a", 0, 0, 0], ["Tl", "4g", 0, 0.3316, 0], ["La", "4h", 0, 0.1665, 0.5], ["Bi", "2d", 0, 0.5, 0.5], ["Se", "4i", 0.2418, 0, 0.7147], ["Se", "8j", 0.2356, 0.3351, 0.712]]}}, "notes_on_the_results": {"notes": ["Through its 6 Se, each Tl shares edges with 6 Tl, 4 La and 2 Bi, and corners with 4 La and 2 Bi. Through its 6 Se, La shares edges with 6 Tl, 3 La and 3 Bi, and corners with 6 Tl. Through its 6 Se, Bi shares edges with 6 Tl and 6 La, and corners with 6 Tl.", "The formation energy is relative to hcp Tl, double hcp La, rhombohedral Bi and trigonal Se.", "No moments survive from a start with parallel spins.", "The band gap is indirect, from the zone-boundary point k = (0, 0, 0.5) to the zone-boundary point k = (0, 1, 0). The least direct gap lies at the zone-boundary point k = (0, 1, 0). Here k is in the reciprocal axes of the conventional cell."], "on_the_method": {"known_error": "On compounds with a large volume per atom in our tests, it missed measured formation enthalpies by 0.06 eV per atom and volumes by 1.7% on average. Its competing phases and elements may have used any of our builds. Put on one zero, their energies agreed within 0.13 meV per atom in nine of ten, but about one magnetic run in fifty ended in another state."}}, "run_times": {"relaxation_and_ground_state": ["The learned potential PET-MAD, first guess at the structure, which DFT may not use (12 atoms): 10 s on 4 vCPUs (AMD EPYC).", "r²SCAN+rVV10 single point, 2 runs (12 atoms, 3×3×3 k-mesh): 13 s and 25 s (spin-polarised) on 4 vCPUs (Intel Xeon).", "r²SCAN+rVV10 relaxation, 2 runs (12 atoms): 13 s (3×3×3 k-mesh, 6 steps) and 20 s (108 k-points, 2 steps) on 16 vCPUs (Intel Xeon).", "r²SCAN+rVV10 single point with band energies (12 atoms, 3×3×3 k-mesh, bands at 69 k-points): 14 s on 16 vCPUs (Intel Xeon).", "r²SCAN+rVV10 single point with band energies, 2 runs (12 atoms, 3×3×3 k-mesh): 33 s (bands at 15 k-points) and 34 s (bands at 21 k-points) on 4 vCPUs (Intel Xeon).", "r²SCAN+rVV10+SOC single point with band energies, 2 runs (12 atoms, 3×3×3 k-mesh): 21 s (bands at 11 k-points) and 21 s (with a search for the band edges over many further k-points) on 16 vCPUs (Intel Xeon).", "Together these used 31 vCPU-minutes."]}}